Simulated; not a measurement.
{"step": "SiBrI3* → SiI3* + Br*", "face": "C54-TiSi₂(111)", "about": "Part of a network of reactions for the thermal atomic layer deposition of TiSi2 on itself. The slab was cut from the crystal at rev-vdW-DF2's lattice (a = 4.805, b = 8.267, c = 8.541 Å), and is 6.9 Å thick, with its lowest 42% of atoms held and Si outermost. In rev-vdW-DF2 it had the lowest surface energy of 26 endings of 9 low-index faces that aren't polar, each in its smallest cell, at chemical potentials midway between those of the film's equilibria with its two neighbouring solids. In rev-vdW-DF2's tests of this slab with Cl, CO and an adatom, a finer k-mesh than the energies' moved an energy of adsorption by up to 0.01 eV (1.1%), a wider cell (where the site was the same) by 0.006 eV (0.5%), and more held layers by 0.04 eV (3.5%), where the percentages are of those energies' mean size. The film is taken to be this form of the crystal, though it may grow in another, or be amorphous.", "method": "Plane-wave PAW DFT in our DFT code. rev-vdW-DF2 made the structures and vibrations, from starts that learned potentials proposed, and r²SCAN+rVV10, optB88-vdW and RPBE are single points on those structures. optB88-vdW is close kin to rev-vdW-DF2, so their agreement shows little, and RPBE has no dispersion, so it binds large fragments too weakly. A star marks what is adsorbed. Each fragment is alone in its cell on a clean face, where a film that grows is crowded and rough. Energies are electronic, with no zero-point energy unless they say so. The slab is Ti24Si48, with its lowest 30 atoms held, in a cell of 1.36 nm² by 25 Å, with a dipole correction. Its k-mesh is 2×2 shifted for structures and 3×3 for energies, which are extrapolated from a Gaussian smearing of 0.2 eV. Each energy had a search for lower electronic states. rev-vdW-DF2's also tested for a magnet, and the other methods have spin only where it found one. Wavenumbers are with the slab held still, so by the reduced mass the stretch of a bond to one of its atoms is too low, by up to about half where that atom is much the lighter. Reactants and products are each at their lowest found, and apart, from runs that aren't among those timed here. For a metal complex that any cycle doses, a whole silane, H2, O2, O3 and N2O, that is only among the forms in which it lands from the gas. Free molecules and solids were relaxed in rev-vdW-DF2 too, in cells and meshes of their own, and each method has one cutoff for them and the slab. Atoms count as bonded within 1.22 times the sum of their covalent radii plus 0.1 Å, and hollows of different stacking aren't told apart.", "search": "The learned potential PET-MAD began 36 scans and 80 guesses with the bonds half made, and refined the lowest. Another learned potential climbed from 32 copies of the lowest tops. DFT tried 3 of the lowest paths, and a lower one may exist. Moves between sites and conformers are taken to be faster than the step. One calculator jumped between all these structures, which is the likely cause of any warning on its trajectory's energy.", "known_errors": ["Against 15 barriers of small molecules on Ru, Rh, Ir and NiAl, derived from measurements (three are those of functionals that match molecular beams, one of them RPBE), the mean absolute error was 0.41 eV (46% of the mean size) in rev-vdW-DF2, 0.50 (55%) in r²SCAN+rVV10, 0.35 (39%) in optB88-vdW and 0.16 (18%) in RPBE. On average rev-vdW-DF2 put the 7 from the gas 0.56 eV (77%) too low, the 5 splittings on the surface 0.29 eV (31%) too low and the 3 recombinations 0.28 eV (22%) too high. In rev-vdW-DF2, 29 differences between them of over 0.2 eV (0.87 on average) were 58% off, and 86% had the right sign. So rev-vdW-DF2 missed our pass mark (0.2 eV and 25%, with differences under 50% off and 85% right in sign). RPBE met it. Trends between faces are barely tested. No measured case had a halogen, a precursor or a large ligand, or was on Mo or a silicide.", "A random 162 steps were searched again on PET-MAD alone, about three times as hard and from another seed. In rev-vdW-DF2 its top was over 0.1 eV lower (about 14% of a typical barrier) in 24, and that much higher in 11. Only 10 of the lower ones were converged saddles that lead to the products, and those were at most 0.5 eV lower.", "As a test of the program alone, VASP made r²SCAN+rVV10 single points on the same structures for 1099 steps of smaller fragments without spin. Its barriers differed from our DFT code's by a mean 0.004 eV (0.6% of their mean size), and by at most 0.03."], "outcome": "On the lowest proposed path DFT couldn't converge this step's saddle, so the barrier is only an estimate, which may be too high or too low. The top is no stationary point: DFT relaxed it with its reacting coordinates held where PET-MAD's path was highest, and with springs on any other bond within the adsorbate that was about to part. ", "reaction_energy_eV": {"rev-vdW-DF2": -1.12, "r²SCAN+rVV10": -1.05, "optB88-vdW": -1.05, "RPBE": -0.85, "range": "0.27 eV, 27% of their mean size (0.07 eV without RPBE)", "signs": "agree"}, "in_rev-vdW-DF2": {"apart": {"SiBrI3*": "I to 1 Ti", "Br*": "Br to 1 Si and 1 Ti", "SiI3*": "I to 1 Si; Si to 1 Si and 1 Ti"}, "at_the_top": {"bonds_to_the_slab_Å": {"I3–Ti(s)": [3.07]}, "own_bonds_Å": {"Br1–Si2": 2.41, "Si2–I3": 2.56, "Si2–I4": 2.46, "Si2–I5": 2.46}, "bader_charge_e": -0.16, "bader_charges_e": {"Br1": -0.53, "Si2": 1.41, "I3": -0.3, "I4": -0.36, "I5": -0.37}, "work_function_eV": {"clean": 4.68, "with_it": 4.54}, "d_band_centre_of_the_bonded_atoms_when_clean_eV": 1.13, "largest_move_of_a_slab_atom_Å": 0.13, "wavenumbers_cm-1": "9 15 22 27 34 35 56 71 73 85 91 119 289 346 394"}}, "notes": ["SiBrI3* is taken as it lands from the gas, with no full bond from its Si to the slab. A form with one may be much lower, and may be the one in which it lands on another face.", "In RPBE the reactant lies above the free molecule at this structure, so that method's rates here mean little."], "run_times": ["a search for a fragment's poses with the learned potential PET-MAD (77 atoms): 347 s on 16 vCPUs (AMD EPYC).", "a search for a step's saddles with the learned potential PET-MAD (77 atoms): 2,376 s on 16 vCPUs (Intel Xeon).", "rev-vdW-DF2 search for a saddle and its ends in our DFT code, with the learned potential PET-MAD choosing the steps (77 atoms): 3,981 s on 16 vCPUs (AMD EPYC).", "rev-vdW-DF2 relaxation of a slab in our DFT code (72 atoms): 25 s on 16 vCPUs (AMD EPYC).", "rev-vdW-DF2 single point on a slab in our DFT code, with a search for lower electronic states, 3 runs (72 to 77 atoms): 14 to 272 s each on 16 vCPUs (AMD EPYC).", "r²SCAN+rVV10 single point on a slab in our DFT code, with a search for lower electronic states, 2 runs (72 to 77 atoms): 85 to 173 s each on 16 vCPUs (AMD EPYC, Intel Xeon).", "optB88-vdW single point on a slab in our DFT code, with a search for lower electronic states, 2 runs (72 to 77 atoms): 27 to 40 s each on 16 vCPUs (AMD EPYC).", "RPBE single point on a slab in our DFT code, with a search for lower electronic states, 2 runs (72 to 77 atoms): 19 to 32 s each on 16 vCPUs (AMD EPYC).", "searches for saddles and their ends with a learned potential, and not DFT (77 atoms): 23 s on one shared H100.", "rev-vdW-DF2 force constants of an adsorbate by finite differences in our DFT code (77 atoms): 326 s on 16 vCPUs (AMD EPYC)."]}